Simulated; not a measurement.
{"material": "amorphous La₀.₅Y₀.₅O₁.₀₉N₀.₂₇ on 4H-SiC", "family": "amorphous insulators on GaN and silicon carbide", "design": {"channel": "4H-SiC", "host": "La", "guest": "Y", "share": 0.5, "nitrogen": 0.2}, "what": "one cell of amorphous La₀.₅Y₀.₅O₁.₀₉N₀.₂₇", "formula": "La20Y20N10O45", "method": "Quenched from the melt with the learned potential PET-MAD, which also gave the vibrations, and relaxed with its cell in r²SCAN (our DFT code). The gap with vibrations is from one snapshot, so its difference from the gap at rest is noisy. A gap is at Γ. It passes over one filled level for every 20 anions, and up to as many empty ones that are spread over fewer than ten atoms. The optical permittivity is from r²SCAN in VASP.", "check_against_measurements": {"summary": "Barriers for holes were compared with 18 photoemission values from three groups, mostly of simple oxides on GaN. A change of insulator within one group's values was 0.63 eV off, against 1.03 eV for predicting no change, but among the metal oxides alone it was hardly better than predicting no change. Barriers for electrons failed the same check (1.6 eV off, no better than no change), and oxynitrides, the interface's own dipole and the other properties are unchecked.", "properties": {"barrier for holes": {"bar": "missed, with an error in a change of 0.63 eV, where 0.5 was allowed and predicting no change gives 1.03", "least_change_taken_as_resolved": "0.65 eV"}}, "failed": {"barrier for electrons": "an error in a change of 1.63 eV, against a bar of 0.50 and 1.60 for predicting no change"}}, "known_limit": "Against 12 measured cases on GaN and SiC, ten of this method's conduction edges were within about 0.8 eV, as often high as low. MgO's was about 3 eV too low, and that of an oxide of Al and Ti 1.5 eV too high. So a change in the barrier for electrons between insulators was no better than predicting none.", "caveats": ["By our own rule, a cell is partly crystallised if its cations' strongest Bragg peak is over half a perfect crystal's. Glassy ones have 0.15 to 0.4 of it, and some lie between.", "The hybrid's gaps of these glasses can miss those of real films by about 2 eV either way. Silica's is 9.9 eV against a measured 8.9 (Afanas'ev and Stesmans, 2000), and MgO's barriers on GaN are 2.3 eV for holes and 0.1 for electrons, against a measured 1.2 and 2.8 (Supardan and colleagues, 2019)."], "quench_ps": 13.8, "partly_crystallised": false, "density_g_cm3": 5.483, "optical_permittivity_zz": 4.603, "gap_ev": {"r2scan": 2.388, "hse06": 3.143, "dielectric_dependent_pbe0": 3.629, "dielectric_dependent_pbe0_with_vibrations": 3.401}, "cations": {"La": {"anions_around": 5.95, "median_bond_angstrom": 2.482}, "Y": {"anions_around": 5.5, "median_bond_angstrom": 2.267}}, "largest_force_left_ev_angstrom": 0.033, "structure_from_learned_potential": {"lattice_angstrom": [[11.856, 0.0, 0.0], [0.0, 11.856, 0.0], [0.0, 0.0, 11.856]], "sites_fractional": [["Y", 0.6139, 0.5763, 0.9571], ["La", 0.0035, 0.3689, 0.2989], ["O", 0.8881, 0.9979, 0.3369], ["N", 0.5508, 0.6371, 0.3447], ["La", 0.4549, 0.4987, 0.2462], ["O", 0.317, 0.6016, 0.1465], ["O", 0.5528, 0.1804, 0.9951], ["O", 0.7504, 0.6193, 0.0692], ["O", 0.2082, 0.9334, 0.4441], ["Y", 0.8552, 0.7252, 0.7681], ["O", 0.5786, 0.2337, 0.5669], ["N", 0.5745, 0.967, 0.3868], ["O", 0.8908, 0.8636, 0.6513], ["La", 0.7625, 0.8677, 0.4117], ["La", 0.1508, 0.1591, 0.0494], ["La", 0.7289, 0.8276, 0.0356], ["O", 0.3007, 0.8517, 0.944], ["Y", 0.2825, 0.9497, 0.2614], ["O", 0.2884, 0.2009, 0.6277], ["O", 0.4609, 0.3758, 0.7835], ["Y", 0.1903, 0.4807, 0.0651], ["La", 0.0995, 0.8536, 0.9714], ["La", 0.1108, 0.7907, 0.5914], ["Y", 0.6398, 0.4548, 0.7298], ["O", 0.8527, 0.3149, 0.4173], ["Y", 0.7453, 0.6086, 0.2593], ["O", 0.5002, 0.5137, 0.6128], ["O", 0.8065, 0.1638, 0.7801], ["N", 0.4339, 0.9519, 0.6607], ["O", 0.061, 0.4279, 0.4858], ["Y", 0.622, 0.6203, 0.5162], ["La", 0.6561, 0.3198, 0.3983], ["O", 0.7206, 0.4109, 0.9025], ["Y", 0.8862, 0.3239, 0.8895], ["O", 0.9225, 0.5444, 0.2243], ["O", 0.4675, 0.6451, 0.8542], ["Y", 0.41, 0.292, 0.9437], ["Y", 0.5218, 0.7949, 0.2431], ["O", 0.4437, 0.9605, 0.1638], ["O", 0.1425, 0.8831, 0.1692], ["O", 0.1542, 0.2401, 0.4077], ["O", 0.5344, 0.7346, 0.0612], ["Y", 0.092, 0.4915, 0.7898], ["Y", 0.5662, 0.0839, 0.2358], ["N", 0.0202, 0.4395, 0.9663], ["O", 0.9083, 0.7639, 0.9406], ["Y", 0.704, 0.099, 0.9261], ["La", 0.8487, 0.2644, 0.6054], ["Y", 0.3572, 0.6873, 0.9921], ["O", 0.7334, 0.4494, 0.5726], ["O", 0.2748, 0.3177, 0.078], ["Y", 0.8517, 0.1042, 0.184], ["O", 0.379, 0.3934, 0.4226], ["La", 0.9546, 0.019, 0.7505], ["Y", 0.3602, 0.5575, 0.7333], ["O", 0.0077, 0.1302, 0.5857], ["La", 0.2287, 0.5316, 0.4726], ["O", 0.7094, 0.0115, 0.1013], ["La", 0.6647, 0.3278, 0.0943], ["La", 0.5544, 0.7956, 0.7567], ["O", 0.1009, 0.6645, 0.0672], ["N", 0.2895, 0.6886, 0.6053], ["La", 0.9262, 0.5545, 0.5257], ["O", 0.2343, 0.4355, 0.6565], ["La", 0.5805, 0.0337, 0.5774], ["Y", 0.2944, 0.2811, 0.2861], ["La", 0.2755, 0.0416, 0.7339], ["La", 0.1521, 0.7, 0.2547], ["La", 0.0659, 0.0717, 0.3896], ["O", 0.1184, 0.9153, 0.7581], ["N", 0.6422, 0.9276, 0.8767], ["N", 0.9799, 0.3517, 0.7174], ["O", 0.8191, 0.2153, 0.0271], ["La", 0.3927, 0.8204, 0.5025], ["O", 0.0006, 0.6308, 0.7036], ["N", 0.3117, 0.1255, 0.9164], ["Y", 0.1275, 0.2849, 0.5896], ["N", 0.0777, 0.6659, 0.4434], ["N", 0.6915, 0.6334, 0.7762], ["O", 0.3418, 0.7802, 0.3089], ["O", 0.7144, 0.2001, 0.2514], ["La", 0.4416, 0.9875, 0.9711], ["O", 0.2375, 0.1185, 0.2195], ["O", 0.0195, 0.0353, 0.951], ["O", 0.0118, 0.1889, 0.2109], ["O", 0.6575, 0.4453, 0.2508], ["Y", 0.9345, 0.5902, 0.0446], ["O", 0.1866, 0.4483, 0.2617], ["O", 0.7157, 0.7955, 0.2362], ["Y", 0.4181, 0.326, 0.6002], ["O", 0.7879, 0.6637, 0.4354], ["O", 0.251, 0.5467, 0.8941], ["O", 0.6064, 0.7979, 0.5655], ["O", 0.4855, 0.2506, 0.2618], ["O", 0.5103, 0.4448, 0.0449]]}, "structure_after_r2scan": {"lattice_angstrom": [[11.537, -0.28, 0.031], [-0.28, 12.29, 0.225], [0.031, 0.225, 11.579]], "sites_fractional": [["Y", 0.6105, 0.5573, 0.9484], ["La", 0.0214, 0.3706, 0.2946], ["O", 0.8906, 0.9919, 0.3327], ["N", 0.5495, 0.6172, 0.3329], ["La", 0.4501, 0.4864, 0.2354], ["O", 0.3846, 0.6381, 0.1313], ["O", 0.548, 0.1743, 0.9682], ["O", 0.7381, 0.6302, 0.061], ["O", 0.2038, 0.9394, 0.4683], ["Y", 0.8425, 0.7272, 0.7533], ["O", 0.5886, 0.2556, 0.5904], ["N", 0.5989, 0.9932, 0.4419], ["O", 0.8872, 0.8579, 0.611], ["La", 0.763, 0.8634, 0.4262], ["La", 0.1393, 0.1442, 0.0655], ["La", 0.7394, 0.8369, 0.0368], ["O", 0.2881, 0.8665, 0.9325], ["Y", 0.2688, 0.9279, 0.2854], ["O", 0.2787, 0.2004, 0.6392], ["O", 0.4622, 0.3777, 0.7884], ["Y", 0.1865, 0.4735, 0.0532], ["La", 0.0828, 0.8641, 0.9764], ["La", 0.1141, 0.7867, 0.5924], ["Y", 0.6433, 0.4361, 0.7211], ["O", 0.863, 0.3496, 0.4088], ["Y", 0.74, 0.6138, 0.2561], ["O", 0.4938, 0.4997, 0.6011], ["O", 0.7997, 0.173, 0.7703], ["N", 0.4516, 0.9614, 0.6984], ["O", 0.084, 0.4379, 0.4725], ["Y", 0.6193, 0.6134, 0.5161], ["La", 0.6553, 0.3212, 0.3915], ["O", 0.7231, 0.4092, 0.9041], ["Y", 0.8855, 0.3269, 0.884], ["O", 0.9365, 0.5766, 0.2135], ["O", 0.4661, 0.647, 0.8662], ["Y", 0.4019, 0.2837, 0.9434], ["Y", 0.4943, 0.7641, 0.2195], ["O", 0.4403, 0.9496, 0.1973], ["O", 0.14, 0.8638, 0.1749], ["O", 0.1536, 0.2472, 0.403], ["O", 0.5344, 0.8123, 0.0136], ["Y", 0.0933, 0.5009, 0.7751], ["Y", 0.5805, 0.0648, 0.2646], ["N", 0.0171, 0.4438, 0.9615], ["O", 0.9111, 0.7546, 0.9295], ["Y", 0.7087, 0.0947, 0.9205], ["La", 0.8446, 0.269, 0.596], ["Y", 0.3251, 0.6988, 0.9702], ["O", 0.7297, 0.456, 0.5564], ["O", 0.2631, 0.3112, 0.0973], ["Y", 0.8594, 0.0932, 0.1723], ["O", 0.3898, 0.3731, 0.4126], ["La", 0.9156, 0.0034, 0.7295], ["Y", 0.3753, 0.5538, 0.7344], ["O", 0.9915, 0.1412, 0.5811], ["La", 0.2546, 0.5545, 0.4693], ["O", 0.6902, 0.0141, 0.0994], ["La", 0.6571, 0.305, 0.0953], ["La", 0.5614, 0.806, 0.7799], ["O", 0.1225, 0.6606, 0.0382], ["N", 0.3, 0.6928, 0.6205], ["La", 0.9288, 0.5451, 0.516], ["O", 0.2416, 0.437, 0.6533], ["La", 0.6036, 0.0625, 0.6223], ["Y", 0.3096, 0.2544, 0.2859], ["La", 0.269, 0.037, 0.7462], ["La", 0.121, 0.6818, 0.2495], ["La", 0.0623, 0.0754, 0.3992], ["O", 0.0879, 0.9318, 0.773], ["N", 0.726, 0.9279, 0.8307], ["N", 0.9747, 0.3658, 0.7041], ["O", 0.8188, 0.211, 0.0178], ["La", 0.4138, 0.8393, 0.5223], ["O", 0.9904, 0.6334, 0.7008], ["N", 0.2925, 0.12, 0.9303], ["Y", 0.128, 0.2953, 0.5858], ["N", 0.0898, 0.667, 0.4507], ["N", 0.6864, 0.6156, 0.7671], ["O", 0.3408, 0.7716, 0.34], ["O", 0.7263, 0.1937, 0.2578], ["La", 0.4337, 0.9882, 0.9982], ["O", 0.2304, 0.0967, 0.2408], ["O", 0.9724, 0.0164, 0.0265], ["O", 0.0107, 0.1948, 0.217], ["O", 0.6643, 0.4403, 0.2366], ["Y", 0.931, 0.5939, 0.0258], ["O", 0.198, 0.4963, 0.2461], ["O", 0.6973, 0.795, 0.2353], ["Y", 0.4134, 0.3266, 0.6013], ["O", 0.7906, 0.6649, 0.4333], ["O", 0.2531, 0.5356, 0.8871], ["O", 0.5958, 0.7783, 0.5735], ["O", 0.4942, 0.2238, 0.2547], ["O", 0.5026, 0.4193, 0.0421]]}, "run_times": ["r²SCAN and HSE06 on the channel's crystal in our DFT code (8 atoms): 8 s on 16 vCPUs (Intel Xeon).", "melt, quench and vibrations of the glass with PET-MAD, 6 runs (95 atoms): 1,228 to 1,261 s each on 4 vCPUs (AMD EPYC).", "r²SCAN relaxation of the glass in our DFT code, 6 runs (95 atoms): 163 to 711 s each on 16 vCPUs (AMD EPYC, Intel Xeon).", "levels of the glass in our DFT code, once with HSE06 and twice with dielectric-dependent PBE0, 6 runs (95 atoms): 277 to 1,342 s each on 16 vCPUs (AMD EPYC, Intel Xeon).", "melt and quench of the insulator on the channel with PET-MAD, 10 runs (269 atoms): 788 to 1,867 s each on 16 vCPUs (AMD EPYC, Intel Xeon).", "r²SCAN relaxation of the stack in our DFT code, 10 runs (365 atoms): 252 to 620 s each on 16 vCPUs (AMD EPYC, Intel Xeon)."]}